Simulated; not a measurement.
{"formula": "C14H14N2O2S", "space_group": "P-1", "property": "refractive index and optical absorption", "method": {"name": "r²SCAN+rVV10 by independent particles, moved to HSE06's gap, without excitons, local fields, phonons or spin–orbit coupling", "program": "dft", "known_error": "In our tests on three crystals of molecules or rare-gas atoms the refractive index was 6 to 9% too high, partly because their relaxed cells are denser than the measured ones."}, "notes": ["Local fields, which are strong in a molecule or a molecular ion, would lower the index most along its bonds, and can halve the birefringence, though they hardly changed a carbonate's.", "The onsets rest on HSE06's gap, which is too narrow in such crystals, and leave out excitons, which lower a real edge and so take back much of that error, or reverse it. In our two tests, that gap lay 0.3 and 0.4 eV above the measured edge of absorption.", "The remaining notes are on the crystal's structure and ground state.", "In a crystal of molecules, the gap in r²SCAN+rVV10 was typically 35 to 45% narrower than by G₀W₀ in our tests."], "structure": {"cell": {"a": 6.415, "b": 9.468, "c": 10.622, "alpha": 78.79, "beta": 80.5, "gamma": 85.03}, "sites": [["C", "2i", 0.0016, 0.2581, 0.1602], ["C", "2i", 0.093, 0.1183, 0.1639], ["C", "2i", 0.0872, 0.3551, 0.2195], ["C", "2i", 0.1079, 0.7955, 0.4631], ["C", "2i", 0.2098, 0.6539, 0.4303], ["C", "2i", 0.2762, 0.5723, 0.8959], ["C", "2i", 0.2675, 0.0767, 0.2258], ["C", "2i", 0.2617, 0.3115, 0.2816], ["C", "2i", 0.3356, 0.7122, 0.183], ["C", "2i", 0.3554, 0.1718, 0.2858], ["C", "2i", 0.3776, 0.6891, 0.3132], ["C", "2i", 0.4189, 0.2804, 0.681], ["C", "2i", 0.4623, 0.8793, 0.6506], ["C", "2i", 0.5055, 0.7601, 0.0937], ["H", "2i", 0.0233, 0.0437, 0.1195], ["H", "2i", 0.0177, 0.4638, 0.2172], ["H", "2i", 0.0852, 0.5961, 0.4072], ["H", "2i", 0.1454, 0.9639, 0.5524], ["H", "2i", 0.178, 0.4852, 0.95], ["H", "2i", 0.1843, 0.6972, 0.1564], ["H", "2i", 0.2778, 0.5904, 0.5124], ["H", "2i", 0.3223, 0.5576, 0.7953], ["H", "2i", 0.3378, -0.0318, 0.2283], ["H", "2i", 0.328, 0.3866, 0.3273], ["H", "2i", 0.4168, 0.572, 0.9403], ["H", "2i", 0.3453, 0.2814, 0.5965], ["H", "2i", 0.3983, 0.9891, 0.6572], ["H", "2i", 0.516, 0.788, -0.0106], ["O", "2i", 0.052, 0.1474, 0.5813], ["O", "2i", 0.1689, 0.7094, 0.9018], ["N", "2i", 0.2057, 0.863, 0.5357], ["N", "2i", 0.3781, 0.8004, 0.589], ["S", "2i", 0.2829, 0.2218, 0.8324]], "relaxed_in": "r²SCAN+rVV10", "starting_structure": "a measured one from the Crystallography Open Database"}, "values": {"refractive_index_at_long_wavelengths": 1.86, "electronic_permittivity": 3.45, "refractive_index_at_589_nm": 1.95, "refractive_index_at_589_nm_by_polarisation": {"at 49° from c": 1.7, "at 25° from b": 1.77, "at 30° from a": 2.31}, "birefringence_at_long_wavelengths": 0.47, "birefringence_at_589_nm": 0.607, "abbe_number": 11, "onset_of_direct_absorption_at_1_per_μm_eV": 3.46, "onset_above_band_gap_eV": 0.01, "onset_of_direct_absorption_at_10_per_μm_eV": 3.47, "direct_absorption_at_589_nm_per_μm": 0, "efficiency_of_an_ideal_solar_cell_0.5_μm_thick_by_direct_absorption_percent": 1.4}, "ground_state": {"method": "r²SCAN+rVV10", "program": "dft", "energy_above_hull_meV_per_atom": 237, "magnetic_order": "none"}, "notes_on_the_results": {"notes": ["Every transition is moved up by 0.76 eV, which makes the least direct gap 3.46 eV, as in HSE06. That is also its band gap, to within 0.02 eV.", "The transition across r²SCAN+rVV10's least direct gap, at Γ, is allowed: its Kane energy 2|p|²/m is 2.09 eV, as a mean over polarisations.", "Some polarisation reaches 1 per μm at 3.46 eV, and at 3.80 eV all of them do, a spread of 0.34 eV. The first polarisation lies at 27° from a and the last at 43° from c, 85° apart.", "Up to 10 eV, the mean ε₂, smoothed by 0.1 eV, has peaks of 5.0 at 3.9 eV, 2.6 at 4.8 eV, 3.1 at 6.1 eV and 1.9 at 7.8 eV.", "The remaining notes are on the crystal's structure and ground state.", "Its volume ends 8% smaller than in the measured structure from which it began. The calculation leaves out thermal and zero-point expansion."]}, "run_times": {"this_property": ["HSE06 single point with band energies (66 atoms, 18 k-points, bands at 6 k-points): 32 s on 32 vCPUs (AMD EPYC).", "r²SCAN+rVV10 single point with independent-particle optics (66 atoms, 36 k-points, 18-point k-mesh for the optics, 253 bands, k·p interpolation between the k-points): 43 s on 16 vCPUs (AMD EPYC).", "r²SCAN+rVV10 single point with independent-particle optics (66 atoms, 36 k-points, 1 k-point for the optics, 91 empty bands): 36 s on 16 vCPUs (AMD EPYC).", "Together these used 38 vCPU-minutes."]}}